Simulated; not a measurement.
{"formula": "C13H10N2O6S", "space_group": "P-1", "property": "electric field gradients and quadrupole couplings", "method": {"name": "r²SCAN+rVV10", "program": "dft", "known_error": "In our tests on 74 crystals, 83 quadrupole couplings of various elements lay typically 10% from the measured ones, and within 25% four times in five, though small ones can be far off."}, "notes": ["The gradients are for atoms at rest. Vzz is the tensor's principal value of largest size. A coupling is the size of eQVzz/h, for the isotope's tabulated quadrupole moment Q (Stone, IAEA, INDC(NDS)-0833, 2021). A site's number counts its element's sites in the structure's order.", "Our tests had no ²H, and no ¹⁴N in a molecule. Where water or a CH₃, NH₃ or NH₄ group turns, a measured coupling is an average, and can be far smaller.", "The remaining notes are on the crystal's structure and ground state.", "In a crystal of molecules, the gap in r²SCAN+rVV10 was typically 35 to 45% narrower than by G₀W₀ in our tests."], "caution": "Some of these results are doubtful; see the notes after them.", "values": {"sites": {"C1": {"Vzz_1e21_V_per_m2": 3.58, "asymmetry": 0.24}, "C2": {"Vzz_1e21_V_per_m2": -3.07, "asymmetry": 0.24}, "C3": {"Vzz_1e21_V_per_m2": -1.24, "asymmetry": 0.63}, "C4": {"Vzz_1e21_V_per_m2": 2.7, "asymmetry": 0.04}, "C5": {"Vzz_1e21_V_per_m2": 3.2, "asymmetry": 0.25}, "C6": {"Vzz_1e21_V_per_m2": 2.12, "asymmetry": 0.41}, "C7": {"Vzz_1e21_V_per_m2": 3.56, "asymmetry": 0.83}, "C8": {"Vzz_1e21_V_per_m2": -2.34, "asymmetry": 0.45}, "C9": {"Vzz_1e21_V_per_m2": 3.77, "asymmetry": 0.06}, "C10": {"Vzz_1e21_V_per_m2": 3.37, "asymmetry": 0.26}, "C11": {"Vzz_1e21_V_per_m2": 3.26, "asymmetry": 0.22}, "C12": {"Vzz_1e21_V_per_m2": 3.1, "asymmetry": 0.21}, "C13": {"Vzz_1e21_V_per_m2": -3.19, "asymmetry": 0.47}, "H1": {"Vzz_1e21_V_per_m2": 2.89, "asymmetry": 0.05, "isotope": "2H", "quadrupole_coupling_size_MHz": 0.2, "highest_NQR_line_MHz": 0.152}, "H2": {"Vzz_1e21_V_per_m2": 2.88, "asymmetry": 0.06, "isotope": "2H", "quadrupole_coupling_size_MHz": 0.199, "highest_NQR_line_MHz": 0.153}, "H3": {"Vzz_1e21_V_per_m2": 2.93, "asymmetry": 0.2, "isotope": "2H", "quadrupole_coupling_size_MHz": 0.203, "highest_NQR_line_MHz": 0.162}, "H4": {"Vzz_1e21_V_per_m2": 2.87, "asymmetry": 0.05, "isotope": "2H", "quadrupole_coupling_size_MHz": 0.198, "highest_NQR_line_MHz": 0.151}, "H5": {"Vzz_1e21_V_per_m2": 2.86, "asymmetry": 0.04, "isotope": "2H", "quadrupole_coupling_size_MHz": 0.198, "highest_NQR_line_MHz": 0.15}, "H6": {"Vzz_1e21_V_per_m2": 2.94, "asymmetry": 0.04, "isotope": "2H", "quadrupole_coupling_size_MHz": 0.203, "highest_NQR_line_MHz": 0.155}, "H7": {"Vzz_1e21_V_per_m2": 2.88, "asymmetry": 0.08, "isotope": "2H", "quadrupole_coupling_size_MHz": 0.199, "highest_NQR_line_MHz": 0.153}, "H8": {"Vzz_1e21_V_per_m2": 2.78, "asymmetry": 0.05, "isotope": "2H", "quadrupole_coupling_size_MHz": 0.192, "highest_NQR_line_MHz": 0.146}, "H9": {"Vzz_1e21_V_per_m2": 2.49, "asymmetry": 0.16, "isotope": "2H", "quadrupole_coupling_size_MHz": 0.172, "highest_NQR_line_MHz": 0.136}, "H10": {"Vzz_1e21_V_per_m2": 2.86, "asymmetry": 0.05, "isotope": "2H", "quadrupole_coupling_size_MHz": 0.198, "highest_NQR_line_MHz": 0.151}, "O1": {"Vzz_1e21_V_per_m2": 11.8, "asymmetry": 0.1, "isotope": "17O", "quadrupole_coupling_size_MHz": 7.31, "highest_NQR_line_MHz": 2.19}, "O2": {"Vzz_1e21_V_per_m2": -22.4, "asymmetry": 0.63, "isotope": "17O", "quadrupole_coupling_size_MHz": 13.9, "highest_NQR_line_MHz": 3.9}, "O3": {"Vzz_1e21_V_per_m2": 11.4, "asymmetry": 0.22, "isotope": "17O", "quadrupole_coupling_size_MHz": 7.05, "highest_NQR_line_MHz": 2.1}, "O4": {"Vzz_1e21_V_per_m2": -12.0, "asymmetry": 0.62, "isotope": "17O", "quadrupole_coupling_size_MHz": 7.4, "highest_NQR_line_MHz": 2.09}, "O5": {"Vzz_1e21_V_per_m2": 13.0, "asymmetry": 0.18, "isotope": "17O", "quadrupole_coupling_size_MHz": 8.03, "highest_NQR_line_MHz": 2.39}, "O6": {"Vzz_1e21_V_per_m2": -22.3, "asymmetry": 0.64, "isotope": "17O", "quadrupole_coupling_size_MHz": 13.8, "highest_NQR_line_MHz": 3.88}, "N1": {"Vzz_1e21_V_per_m2": -8.69, "asymmetry": 0.5, "Vzz_axis": "at 74° to the line to its nearest atom, an H", "isotope": "14N", "quadrupole_coupling_size_MHz": 4.3, "highest_NQR_line_MHz": 3.77}, "N2": {"Vzz_1e21_V_per_m2": -2.31, "asymmetry": 0.07, "Vzz_axis": "at 62° to its shortest bond (to O)", "isotope": "14N", "quadrupole_coupling_size_MHz": 1.14, "highest_NQR_line_MHz": 0.875}, "S": {"Vzz_1e21_V_per_m2": 4.9, "asymmetry": 0.19, "isotope": "33S", "quadrupole_coupling_size_MHz": 8.22, "highest_NQR_line_MHz": 4.14}}}, "structure": {"cell": {"a": 6.848, "b": 9.681, "c": 9.886, "alpha": 102.15, "beta": 100.42, "gamma": 98.68}, "sites": [["C", "2i", 0.0138, 0.0587, 0.3199], ["C", "2i", 0.0545, 0.2816, 0.4974], ["C", "2i", 0.0605, 0.8565, 0.5759], ["C", "2i", 0.1975, 0.1058, 0.2894], ["C", "2i", 0.1983, 0.3044, 0.9172], ["C", "2i", 0.2367, 0.3306, 0.4624], ["C", "2i", 0.2527, 0.9155, 0.5442], ["C", "2i", 0.2781, 0.388, 0.834], ["C", "2i", 0.308, 0.2429, 0.3602], ["C", "2i", 0.3195, 0.228, 0.9876], ["C", "2i", 0.4005, 0.6797, 0.1099], ["C", "2i", 0.4781, 0.3974, 0.8202], ["C", "2i", 0.4819, 0.7629, 0.0278], ["H", "2i", 0.0763, 0.0461, 0.7362], ["H", "2i", 0.0446, 0.3004, 0.9305], ["H", "2i", 0.1532, 0.6846, 0.3828], ["H", "2i", 0.2541, 0.0367, 0.2106], ["H", "2i", 0.2602, 0.1623, 0.0524], ["H", "2i", 0.2438, 0.6716, 0.1165], ["H", "2i", 0.3203, 0.4384, 0.5149], ["H", "2i", 0.4508, 0.2819, 0.3352], ["H", "2i", 0.4647, 0.0817, 0.5876], ["H", "2i", 0.4595, 0.5333, 0.2407], ["O", "2i", 0.0249, 0.4769, 0.1718], ["O", "2i", 0.1902, 0.8543, 0.9856], ["O", "2i", 0.2477, 0.5925, 0.7047], ["O", "2i", 0.3298, 0.8483, 0.4523], ["O", "2i", 0.3382, 0.0463, 0.6186], ["O", "2i", 0.4157, 0.8979, 0.8645], ["N", "2i", 0.0192, 0.6334, 0.3978], ["N", "2i", 0.353, 0.8438, 0.9535], ["S", "2i", 0.1188, 0.4842, 0.7448]], "relaxed_in": "r²SCAN+rVV10", "starting_structure": "a measured one from the Crystallography Open Database"}, "ground_state": {"method": "r²SCAN+rVV10", "program": "dft", "energy_above_hull_meV_per_atom": 337, "magnetic_order": "none"}, "notes_on_the_results": {"notes": ["By Löwdin's projections, N1's p orbital along the axis of Vzz holds 1.70 electrons, and the two across it 1.26 each on average; N2's p orbital along the axis of Vzz holds 1.13 electrons, and the two across it 1.05 each on average. These counts move charge from anions to cations, so they compare only between sites with like neighbours, and to about 0.03 electron. In our tests such counts followed large changes of a gradient, but not always those of about 10%.", "Where the asymmetry is near 1, Vzz's sign and axis say little.", "The remaining notes are on the crystal's structure and ground state.", "Its volume ends 7% smaller than in the measured structure from which it began. The calculation leaves out thermal and zero-point expansion."]}, "run_times": {"this_property": ["r²SCAN+rVV10 single point with electric field gradients (64 atoms, 72 k-points): 34 s on 16 vCPUs (Intel Xeon).", "r²SCAN+rVV10 single point (64 atoms, 72 k-points): 55 s on 16 vCPUs (AMD EPYC).", "Together these used 24 vCPU-minutes."]}}